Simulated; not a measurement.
{"formula": "Sr3Au2Ge2", "space_group": "C2/m", "property": "electric field gradients and quadrupole couplings", "method": {"name": "r²SCAN", "program": "dft", "known_error": "These runs use's own PAW data, which differ from the ground state's."}, "notes": ["The gradients are for atoms at rest. Vzz is the tensor's principal value of largest size. A coupling is the size of eQVzz/h, for the isotope's tabulated quadrupole moment Q (Stone, IAEA, INDC(NDS)-0833, 2021). A site's number counts its element's sites in the structure's order.", "Spin–orbit coupling is left out, which can move the gradients at and beside Au. In our tests it moved some heavy elements' by next to nothing, and Bi's in Bi₂Se₃ by over half."], "caution": "Some of these results are doubtful; see the notes after them.", "values": {"sites": {"Sr1": {"Vzz_1e21_V_per_m2": -3.78, "asymmetry": 0.62, "isotope": "87Sr", "quadrupole_coupling_size_MHz": 27.9, "highest_NQR_line_MHz": 4.5}, "Sr2": {"Vzz_1e21_V_per_m2": -1.48, "asymmetry": 0.33, "isotope": "87Sr", "quadrupole_coupling_size_MHz": 11.0, "highest_NQR_line_MHz": 1.81}, "Au": {"Vzz_1e21_V_per_m2": 45.5, "asymmetry": 0.5, "Vzz_axis": "at 86° to its shortest bond (to Ge)", "isotope": "197Au", "quadrupole_coupling_size_MHz": 602, "highest_NQR_line_MHz": 313}, "Ge": {"Vzz_1e21_V_per_m2": 6.76, "asymmetry": 0.07, "isotope": "73Ge", "quadrupole_coupling_size_MHz": 32.0, "highest_NQR_line_MHz": 5.33}}}, "structure": {"cell": {"a": 11.362, "b": 4.689, "c": 7.79, "beta": 109.88}, "sites": [["Sr", "2a", 0, 0, 0], ["Sr", "4i", 0.1781, 0, 0.6437], ["Au", "4i", 0.3196, 0, 0.0805], ["Ge", "4i", 0.4676, 0, 0.6417]], "relaxed_in": "r²SCAN", "starting_structure": "a calculated one from the Alexandria database"}, "ground_state": {"method": "r²SCAN", "program": "dft", "energy_above_hull_meV_per_atom": 30, "magnetic_order": "none"}, "notes_on_the_results": {"notes": ["By Löwdin's projections in the DFT code, Au's d orbitals hold 9.68 electrons, and dxy + dx²−y² − (dxz + dyz)/2 − dz² is −0.02, with z along the axis of Vzz. These counts move charge from anions to cations, so they compare only between sites with like neighbours, and to about 0.03 electron. A positive imbalance makes Vzz more positive, but uneven p orbitals, which aren't counted, often outweigh it.", "The gradient at Au is less sure than the known error says. Those of linear gold(I) were 11 to 38% too small, and those of square-planar gold(III) up to 1.9 mm/s off, most of all where the measured one is near zero.", "At Sr1, Sr2 and Ge, a coarser mesh of k-points may change the gradient by up to a quarter, or by 0.04 × 10²¹ V/m² where it is small."]}, "run_times": {"this_property": ["r²SCAN single point with electric field gradients (7 atoms, 2,304 k-points): 40 s on 16 vCPUs (Intel Xeon).", "r²SCAN single point with electric field gradients on a coarser k-mesh as a check (7 atoms, 972 k-points): 2.0 min on 4 vCPUs (Intel Xeon).", "r²SCAN single point (7 atoms, 480 k-points): 13 s on 16 vCPUs (AMD EPYC).", "Together these used 22 vCPU-minutes."]}}